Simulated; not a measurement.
{"formula": "Ag8TeCl6", "space_group": "R-3", "property": "Bader charges", "method": {"name": "r²SCAN, with Bader's analysis of the density", "program": "our DFT code", "known_error": "In our tests on over 100 crystals, our DFT code's and VASP's mean charges of an element differed by 0.01 e in the median, and by about 0.3 e at most, in perchlorates, where our DFT code's match a calculation with all the electrons."}, "notes": ["A Bader charge is not an oxidation state: in a salt it's usually smaller, and in an alloy it also counts how the atoms share the space.", "Our own script averages the atoms' charges, and gives any maximum of the density on a bond between two like atoms of a non-metal or metalloid to those atoms.", "The values leave out spin–orbit coupling.", "The remaining notes are on the crystal's structure and ground state.", "r²SCAN puts Cu's and Ag's filled d levels too high, so such a compound's gap is typically 1 to 2 eV too narrow, and can close."], "structure": {"cell": {"a": 10.91, "c": 10.012}, "sites": [["Ag", "6c", 0, 0, 0.2939], ["Ag", "18f", 0.0548, 0.2491, 0.1395], ["Te", "3a", 0, 0, 0], ["Cl", "18f", 0.0233, 0.243, 0.6437]], "relaxed_in": "r²SCAN", "starting_structure": "a calculated one from the Alexandria database"}, "values": {"mean_charges_e": {"Ag": 0.5, "Te": -0.33, "Cl": -0.61}, "mean_basin_volumes_Å3": {"Ag": 20.4, "Te": 28.7, "Cl": 25.4}}, "ground_state": {"method": "r²SCAN", "program": "our DFT code", "energy_above_hull_meV_per_atom": 31, "magnetic_order": "none"}, "run_times": {"this_property": ["Our DFT code, r²SCAN single point with Bader charges (15 atoms, 128 k-points): 43 s on 4 vCPUs (Intel Xeon)."]}}